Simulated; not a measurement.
{"formula": "Ca2RhPt3Ge4", "space_group": "P-4m2", "property": "orbital make-up of the electronic states", "method": {"name": "r²SCAN, with Löwdin's projections of the states", "program": "our DFT code", "known_error": "In our tests on 61 crystals, our DFT code and VASP agreed within 0.05 eV on a centre and 1 point on a share nine times in ten, but another choice of orbitals often changes a share by 10 to 60% of itself, and typically moves a centre by 0.1 eV, or by 0.3 for an early metal's d and 0.7 for a metal's p."}, "notes": ["Our DFT code projects the states on free atoms' orbitals, made orthogonal by Löwdin's method, and our own script averages over energy, so counts and shares are approximate.", "A shell's centre is the mean energy of the middle 80% of its filled states, over all its element's atoms, and its marks are the means around their 10% and 90% points. Its count includes its share of the bonds, so a formally empty shell has one too.", "Energies are from the Fermi level, and states are counted down to −12 eV, or −17 for Ge 4s and Ge 4p. A shell may have gaps between its marks, so its centre is a mean and needn't be a level. Weight in a distant band can pull a mark far out, and the centre too.", "Densities of states are of both spins, and are converged to about 5%, except beside narrow peaks and in dips. Those at the Fermi level are averaged over about 0.1 eV, so beside a steep edge they take in its tail.", "The rest of the states lies in shells that aren't named, such as most elements' outer s, or in no orbital, as between the atoms. Most metals' empty p shells aren't projected on, so their neighbours' counts and shares take in part of that weight.", "The empty d shell of Ca is projected on for the shares, and not for the counts.", "The d shell of Ca is wide enough to take in part of the neighbours' states, so its weight at the Fermi level can be too high.", "These states are calculated without spin–orbit coupling, which would split Pt 5d."], "structure": {"cell": {"a": 4.179, "c": 10.517}, "sites": [["Ca", "2g", 0, 0.5, 0.2512], ["Rh", "1a", 0, 0, 0], ["Pt", "1b", 0.5, 0.5, 0], ["Pt", "2g", 0, 0.5, 0.634], ["Ge", "1c", 0.5, 0.5, 0.5], ["Ge", "1d", 0, 0, 0.5], ["Ge", "2g", 0, 0.5, 0.8687]], "relaxed_in": "r²SCAN", "starting_structure": "a calculated one from the Alexandria database"}, "values": {"filled_shells": {"Rh 4d": {"electrons_per_atom": 8.4, "centre_eV": -2.92, "lower_mark_eV": -5.2, "upper_mark_eV": -1.5}, "Pt 5d": {"electrons_per_atom": 9.0, "centre_eV": -4.13, "lower_mark_eV": -6.0, "upper_mark_eV": -2.1}, "Ge 4s": {"electrons_per_atom": 1.5, "centre_eV": -9.26, "lower_mark_eV": -11.4, "upper_mark_eV": -2.6}, "Ge 4p": {"electrons_per_atom": 3.0, "centre_eV": -3.96, "lower_mark_eV": -7.0, "upper_mark_eV": -0.7}}, "states_at_the_fermi_level_per_eV_per_atom": 0.34, "mean_states_per_eV_per_atom_in_ranges_from_the_fermi_level": {"−1.5 to 0 eV": 0.39, "−0.3 to 0 eV": 0.35, "0 to 0.3 eV": 0.44, "0 to 1.5 eV": 0.41}, "shares_at_the_fermi_level_percent": {"Ge 4p": 38, "Pt 5d": 20, "Ca 3d": 16, "Rh 4d": 13, "Ge 4s": 5, "the rest": 8}, "states_at_the_fermi_level_per_eV_per_atom_of_its_element": {"Ca 3d": 0.28, "Rh 4d": 0.43, "Pt 5d": 0.23, "Ge 4s": 0.047, "Ge 4p": 0.33}}, "ground_state": {"method": "r²SCAN", "program": "our DFT code", "energy_above_hull_meV_per_atom": 3, "magnetic_order": "none"}, "notes_on_the_results": {"notes": ["Within 1.5 eV of the Fermi level the density of states, per eV and atom and averaged over about 0.1 eV, is highest (0.53) at +0.65 eV. Within 1.5 eV of the Fermi level it is lowest (0.22) at +1.45 eV."]}, "run_times": {"this_property": ["Our DFT code, r²SCAN single point with density of states, 2 runs (10 atoms, 324 k-points, 1,792-point k-mesh for the density of states): 30 to 32 s each on 16 vCPUs (AMD EPYC).", "Of these, the runs added for the analysis of the shells (methods run: r²SCAN) used 8.0 vCPU-minutes.", "Of these, the runs added for the analysis of the Fermi level (methods run: r²SCAN) used 8.5 vCPU-minutes.", "A calculation may also rest on runs that weren't added for it."]}}